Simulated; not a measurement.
{"conductor": "Ta2Si (CuAl2 type)", "space_group": "I4/mcm (140)", "shape": "a free-standing wire along [001]", "atoms_in_the_bare_cut's_repeat": "Ta4Si2", "nominal_diameter_nm_at_r²SCAN's_lattice": 0.49, "series": ["The wires of Ta2Si (CuAl2 type) along [001]"], "about": "The ballistic conductance counts the channels that are open along the current, with the atoms at rest. It's the most that this perfect periodic structure could pass, with ideal contacts, and isn't a resistivity: a real line conducts far less once it's longer than a mean free path, and roughness can scatter its surface's states most.", "method": "Plane-wave PAW DFT in VASP, in r²SCAN, PBEsol, RPBE and PBEsol+SOC, at 450 eV, with the datasets Si and Ta_pv, about 11 Å of vacuum and no dipole correction. The structure is r²SCAN's, and in PBEsol and RPBE it's scaled evenly to that method's own bulk volume, without being relaxed again. PBEsol+SOC adds spin–orbit coupling to PBEsol's converged potential, without further self-consistency. The self-consistent run, which gives the work function, has a Gaussian smearing of 0.06 eV, and k-points that span 60 Å or more. In its fixed potential we took the bands and their slopes at 53 k-points in r²SCAN, on a mesh that is 5 times as fine near the Fermi level. Our own script then continued each level linearly across its cell of that mesh, found the chemical potential at 300 K, and averaged the number of open channels over the electrons' energies. The bulk's values are calculated likewise, along the same direction. The nominal diameter and cross-section are those of a cylinder that holds the conductor's atoms at the bulk's mean volume for an atom. The excess energy is at 0 K, over as much of the bulk crystal as its atoms make. 1 fΩ m² is 10⁻¹⁵ Ω m², and one quantum is 77.5 µS.", "structure_found_by": "Of the round cuts of about this diameter through the crystal, we took the one that breaks the fewest bonds for its girth and keeps near the formula, by a count of bonds and not by DFT. It keeps r²SCAN's bulk lattice along its axis, in the shortest repeat. PBEsol relaxed all its atoms, both as cut and from a shaken start with no symmetry. The shaken one ended no lower, to within 4 meV, so r²SCAN then relaxed the other. Longer repeats and other packings weren't searched, so it needn't be the lowest form, and a real wire might reconstruct or break up. r²SCAN's relaxation has 0.1 eV of smearing, and k-points that span 80 Å or more. With those it also tried a start with parallel moments and one with mixed signs. No moment of 0.1 μB stayed that lowers the cell by 3 meV. r²SCAN's final run at that structure had no spin and a conductance along [001] of 0.115 per fΩ m². Another start ended 26 meV lower, with a largest moment of 0.00 μB and a conductance along [001] of 0.108 per fΩ m². On k-points that span 150 Å, a new start gained 27.6 meV at best. We then relaxed it once more, from that other start, with those k-points and the final run's smearing, and with each stage taking the last one's density. It then lay 33 meV below the first of those two states. The results are all at this last structure, where the other methods have no spin, unless one of several starts with parallel or mixed moments ended over 3 meV lower, and a gain of under 30 meV held on denser k-points (PBEsol+SOC had no such start). Another magnetic order may be lower still.", "tests": "Our sums gave free electrons' exact conductance within 1% in one, two and three dimensions, but they can miscount at a node or a small gap, usually upwards, unless the mesh there is very fine. Several metals' bulk conductances are within about 1% of those that a second code, our DFT code, gave by another method, and CoSi's and CuAl2's within 3%. A finer mesh moved most tested bulks' by at most about 1%. In six wires, of Cu, Ru, Mo, NiAl, CoSi and NbAs, a cutoff of 600 eV, 5 Å more vacuum or denser k-points in the self-consistent run moved r²SCAN's conductance by at most 1.3%, its excess energy by 0.2% and its work function by 0.09 eV (2%). Two other settings matter more. ", "lab_check": "The conductance hasn't been checked against measurements. The work functions missed our check, on 24 clean faces of ten elements, in films of 1.5 nm or more, against Derry, Kern and Worth's recommended values (as arXiv:1902.07811 quotes them). On average r²SCAN's were 0.28 eV (5.9%) off, PBEsol's 0.20 eV (4.2%) and RPBE's 0.41 eV (8.7%), mostly too low, where our mark was 5%. Their changes between faces were 38 to 43% off, against a mark of 35%, though about 89% had the right sign.", "doubts": ["Some of these results are doubtful; see the notes after them."], "results": {"r²SCAN": {"ballistic_conductance_along": {"[001]": {"in_quanta_of_2e2_over_h": 0.242, "per_area_of_the_cross_section_per_fOhm_m2": 0.0984, "the_bulk's_per_fOhm_m2": 0.518, "over_the_bulk's": 0.19, "quanta_with_the_chemical_potential_shifted_by_eV": {"-0.2": 1.52, "-0.1": 0.834, "+0.1": 0.925, "+0.2": 1.11}, "conductivity_over_the_bulk's_if_all_states_had_one_lifetime": 0.0871}}, "gap_eV": 0.13, "density_of_states_at_the_chemical_potential_per_eV_and_atom_of_the_conductor": 0.256, "the_bulk's_density_of_states": 0.48, "work_function_eV": 4.15, "excess_energy_eV_per_atom": 2.53, "excess_energy_per_nominal_surface_J_m2": 3.11, "moments_in_the_atoms'_spheres_muB": "under 0.01"}, "PBEsol": {"lengths_scaled_by": 0.9956, "ballistic_conductance_along": {"[001]": {"in_quanta_of_2e2_over_h": 0.731, "per_area_of_the_cross_section_per_fOhm_m2": 0.3, "the_bulk's_per_fOhm_m2": 0.501, "over_the_bulk's": 0.599, "quanta_with_the_chemical_potential_shifted_by_eV": {"-0.2": 2.57, "-0.1": 2.81, "+0.1": 1.07, "+0.2": 2.44}, "conductivity_over_the_bulk's_if_all_states_had_one_lifetime": 0.295}}, "gap_eV": 0.07, "density_of_states_at_the_chemical_potential_per_eV_and_atom_of_the_conductor": 0.66, "the_bulk's_density_of_states": 0.499, "work_function_eV": 4.22, "excess_energy_eV_per_atom": 2.552, "excess_energy_per_nominal_surface_J_m2": 3.17}, "RPBE": {"lengths_scaled_by": 1.009, "ballistic_conductance_along": {"[001]": {"in_quanta_of_2e2_over_h": 0.973, "per_area_of_the_cross_section_per_fOhm_m2": 0.389, "the_bulk's_per_fOhm_m2": 0.497, "over_the_bulk's": 0.783, "quanta_with_the_chemical_potential_shifted_by_eV": {"-0.2": 1.95, "-0.1": 2.3, "+0.1": 1.17, "+0.2": 2.75}, "conductivity_over_the_bulk's_if_all_states_had_one_lifetime": 0.453}}, "density_of_states_at_the_chemical_potential_per_eV_and_atom_of_the_conductor": 0.963, "the_bulk's_density_of_states": 0.529, "work_function_eV": 4.04, "excess_energy_eV_per_atom": 2.237, "excess_energy_per_nominal_surface_J_m2": 2.7}, "PBEsol+SOC": {"lengths_scaled_by": 0.9956, "ballistic_conductance_along": {"[001]": {"in_quanta_of_2e2_over_h": 1.09, "per_area_of_the_cross_section_per_fOhm_m2": 0.449, "the_bulk's_per_fOhm_m2": 0.324, "over_the_bulk's": 1.39, "quanta_with_the_chemical_potential_shifted_by_eV": {"-0.2": 2.7, "-0.1": 2.05, "+0.1": 1.58, "+0.2": 2.35}, "conductivity_over_the_bulk's_if_all_states_had_one_lifetime": 0.75}}, "density_of_states_at_the_chemical_potential_per_eV_and_atom_of_the_conductor": 0.912, "the_bulk's_density_of_states": 0.335}}, "agreement_on_the_conductance_per_area": {"[001]": {"range_across_methods_as_percent_of_their_mean": 113, "it_is": "above the bulk's in some methods, and below it in others"}}, "inside_the_wire": {"about": "In r²SCAN.", "a_bond_joins_atoms_of_the_ideal_cut_within_A": 3.16, "percent_of_the_bulk's_bonds_lost": 42, "mean_change_in_a_bond's_length_percent": -2.1, "widest_distance_across_between_nuclei_A": 3.3, "percent_of_atoms_that_lost_a_bond": 100}, "structure_in_r²SCAN": {"repeat_A": [[5.0566, 0.0, 0.0]], "currents'_directions": {"[001]": [1.0, 0.0, 0.0]}, "atoms_A": [["Si", 3.793, 2.926, 5.707], ["Si", 1.264, 2.926, 5.707], ["Ta", 0.0, 3.972, 7.764], ["Ta", 2.528, 4.982, 6.754], ["Ta", 2.528, 2.824, 7.952], ["Ta", 0.0, 5.171, 5.607]]}, "notes_on_the_results": {"doubts": ["It has moments in r²SCAN, unlike the bulk in these runs. r²SCAN tends to overestimate a metal's moments, so they may be too large or spurious.", "Only r²SCAN's values are of a state with spin, as the other methods' final runs have none, which is part of their spread.", "In r²SCAN two starts ended in different states of the spins, and this is the lowest that we found.", "In r²SCAN and PBEsol it has a gap, so only thermal carriers conduct, and their number is very unsure, as these functionals usually underestimate gaps. The work function is then counted from within that gap.", "In RPBE and PBEsol+SOC the conductance changes by over half within 0.1 eV of the chemical potential, so a small error in the levels would move it much."]}, "run_times": ["r²SCAN relaxation of a bulk crystal, in VASP, 2 runs (6 atoms): 117 to 229 s each on 16 vCPUs (AMD EPYC, Intel Xeon).", "r²SCAN bands of a bulk crystal, in VASP (6 atoms): 368 s on 32 vCPUs (Intel Xeon).", "PBEsol relaxation of a bulk crystal, in VASP, 2 runs (6 atoms): 30 to 175 s each on 16 vCPUs (Intel Xeon).", "PBEsol bands of a bulk crystal, in VASP (6 atoms): 208 s on 32 vCPUs (Intel Xeon).", "RPBE relaxation of a bulk crystal, in VASP, 2 runs (6 atoms): 35 to 297 s each on 16 vCPUs (AMD EPYC, Intel Xeon).", "RPBE bands of a bulk crystal, in VASP (6 atoms): 155 s on 32 vCPUs (AMD EPYC).", "PBEsol bands with spin–orbit coupling of a bulk crystal, in VASP (6 atoms): 788 s on 32 vCPUs (Intel Xeon).", "PBEsol relaxation of a wire, in VASP, 2 runs (6 atoms): 73 to 99 s each on 16 vCPUs (AMD EPYC, Intel Xeon).", "r²SCAN relaxation of a wire, in VASP (6 atoms): 107 s on 16 vCPUs (AMD EPYC).", "r²SCAN single point of a wire, in VASP, 7 runs (6 atoms): 68 to 739 s each on 16 vCPUs (AMD EPYC, Intel Xeon).", "r²SCAN bands of a wire, in VASP, 2 runs (6 atoms): 482 to 880 s each on 16 vCPUs (AMD EPYC, Intel Xeon).", "r²SCAN single point of a bulk crystal, in VASP (6 atoms): 309 s on 16 vCPUs (Intel Xeon).", "PBEsol bands of a wire, in VASP, 2 runs (6 atoms): 177 to 200 s each on 16 vCPUs (AMD EPYC, Intel Xeon).", "PBEsol single point of a bulk crystal, in VASP (6 atoms): 86 s on 16 vCPUs (AMD EPYC).", "RPBE bands of a wire, in VASP, 2 runs (6 atoms): 185 to 188 s each on 16 vCPUs (AMD EPYC, Intel Xeon).", "RPBE single point of a bulk crystal, in VASP (6 atoms): 67 s on 16 vCPUs (AMD EPYC).", "PBEsol bands with spin–orbit coupling of a wire, in VASP, 2 runs (6 atoms): 723 to 775 s each on 16 vCPUs (AMD EPYC).", "r²SCAN relaxation and then bands of a wire, in VASP (6 atoms): 1,435 s on 16 vCPUs (Intel Xeon).", "PBEsol single point of a wire, in VASP, 4 runs (6 atoms): 52 to 187 s each on 16 vCPUs (AMD EPYC, Intel Xeon).", "RPBE single point of a wire, in VASP, 4 runs (6 atoms): 49 to 212 s each on 16 vCPUs (AMD EPYC, Intel Xeon)."]}